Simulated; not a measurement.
{"series": "Guests put into the same voids of amorphous NbN, in which only the guest changes", "guest": "Bi", "host": "amorphous NbN", "what": "One extra Bi atom, put in turn into each cell's roomiest void and the roomiest that lies 4.5 Å or more from that, and the lowest way that was found out of the place in which it comes to rest. That can be the site of a host atom, which it has pushed away. These are single hops, often uphill or with neighbours moving too, and not a path across the film.", "method": "Plane-wave PAW DFT in our DFT code, in neutral cells at the host's own lattice, with a Gaussian smearing of 0.1 eV and no vibrational terms. r²SCAN relaxed the atoms to about 0.025 eV/Å, and ran climbing-image elastic bands to 0.06, at the one k-point (¼, ¼, ¼) and without the program's default test that a top has only one unstable direction. Its energies are single points with a search for lower electronic states, on a shifted 2×2×2 mesh, with a smooth cutoff centred on 510 eV, and are extrapolated to no smearing. PBEsol and RPBE have the same structures, scaled to the host's volume in that functional, with no relaxation or search of their own, so a very low barrier can come out negative. They start from r²SCAN's state, or for a foreign guest from V to Ni afresh, with a moment on it.", "search": "The learned potential PET-MAD-S 1.6 let the guest fall, up to six times, to any lower state that it found within 2 Å or behind a barrier under 0.3 eV. It then pulled it in up to 16 directions until it rested in a well 2 Å or more away, and relaxed up to six of those paths. r²SCAN ran up to four of the lowest. From r²SCAN's start, another learned potential then made bands to up to 32 points around the guest, and r²SCAN ran up to three of the lowest. Where r²SCAN met a lower start, both searches proposed again from there, for up to six rounds in all. r²SCAN's lowest band from the last start that moves the guest 1.8 Å or more is given, with any that ends in a well preferred. In 1 of the voids a like guest's result pointed to a much lower path or site, so its path, or its whole structure with this guest in its place, was tried too, with more rounds from any lower start. ", "definitions": "The solution energy is the cell's with the guest, less the host's and that of an atom of the guest's element. Where the host relaxed to a lower state once the guest was taken out, that state is the reference (host_settled_by_eV). The barrier is the path's top over its start, and the top over the element is the sum of those two. Any settling of the glass along the path counts in its top and end. An element's reference is its crystal, relaxed in each functional: rhombohedral Bi. A rate is (kT/h) exp(−barrier/kT), with that prefactor assumed, for a guest that is already at the start. It ignores the hop back, and so is no rate of diffusion. Neighbours lie within 0.45 Å of the sum of the two covalent radii. Charges and volumes are Bader's, and are null where the program warned of unstable basins at or beside the guest, and for Be, whose charges proved erratic. Moments are Hirshfeld's, and in a host that is otherwise no magnet a small one on the cell alone may be an artefact. atoms_near lists those within 3.6 Å of the guest, by their x, y and z from it in Å. band is at the one k-point, and gives each image's distance of the guest from its start in Å, and its energy in eV. Of the other bands, an unfinished one was usually stopped as too high, so its top is no saddle, and one to no well ends under 0.05 eV below its top. band's_warnings are the program's own codes. estimated_change_at_a_relaxed_volume_eV comes from the pressures and the bulk modulus, and isn't included in any value.", "lab_check": "This missed its check. It rests on three loose measurements of Cu's activation energy, with a mark of 25% on average. The last probably includes the energy of solution, and our mean top over the element is 58% under it. We found no value that we could use for amorphous Ta–N, Ta–Si–N, Ti–Si–N, W–N or a carbide. In 32 scored cases in metallic glasses the same barrier was on average 53% off, and too low in all. So these single hops' barriers and rates shouldn't be taken for those of long-range diffusion. No solution energy was checked.", "known_errors": "Sites differ, so in nitrides and carbides a case's mean solution energy has a standard error of about 0.24 eV (34% of its typical size), and its mean barrier one of 0.23 eV (18%). In other hosts those are 0.16 eV (26%) and 0.18 eV (16%). A missed path leaves a barrier too high, and a missed site leaves a solution energy too high and usually its barrier too low. A settling of the glass that no run exposed counts as binding, and leaves a solution energy too low. The later rounds of the search lowered the first round's top by over 0.1 eV in 161 of 791 voids. In 5% of hops the motion across the top is chiefly the host's, so the barrier of the guest's own step may differ. In 15 cases, a search twice as hard from another seed moved 90 solution energies by a mean of 0.24 eV (31% of their mean size): 22 down and 14 up by over 0.1 eV, and at worst by 2.0. It moved 88 barriers by a mean of 0.29 eV (22% of their mean size): 22 down and 24 up by over 0.1 eV, and at worst by 2.5. It moved those 15 cases' mean barriers by a mean of 0.16 eV (12% of their mean size). Going from the one k-point to the mesh moved 1309 barriers of voids and vacancies by a mean of 0.05 eV (5% of their mean size), and a 3×3×3 mesh then moved 16 voids' barriers by a mean of 0.02 eV (1% of their mean size). VASP's r²SCAN, on the same structures, differed from 23 barriers by a mean of 0.005 eV (0.5% of their mean size). The test of a top's order left 13 voids' barriers unchanged, 12 of them in metallic glasses. Three more, in trial cells of nitrides, gave no comparison, as the repeat found a lower start. No larger cell was tried.", "the_host": {"cells": "3 periodic cells with no surface, chosen from four or five for a low energy and no strong Bragg peak, though so small a cell can be partly ordered or demixed. Learned potentials quenched them from the melt (NEP89, under 1 GPa, at about 100 K/ps; PET-MAD-S 1.6 at about 200 K/ps), with springs to keep hot anions from pairing. The learned PET-MAD-S 1.6 annealed each briefly and kept whichever of 500 or more local disturbances, swaps of unlike atoms among them, lowered it, and r²SCAN relaxed it to about zero stress. Such a glass can still settle further, and a deposited film can be more porous, less pure or crystalline.", "atoms_in_a_cell": {"N": 56, "Nb": 56}, "in_r²SCAN_without_spin": {"density_g_cm3": 7.47, "one_cell's_rough_bulk_modulus_GPa": 240, "states_at_the_Fermi_level_per_eV_and_atom": 0.36, "mean_Bader_charges_e": {"N": -1.64, "Nb": 1.64}}}, "over_the_voids": {"solution_energy_eV": {"count": 6, "mean": {"r²SCAN": 2.25, "PBEsol": 1.88, "RPBE": 2.37}, "r²SCAN's_range": [0.98, 3.51], "r²SCAN's_standard_error": 0.43, "methods'_agreement_beyond_0.05_eV": {"on_each_member's_sign": {"agree": 6, "disagree": 0}, "on_each_pair's_order": {"agree": 15, "disagree": 0}}}, "barrier_eV": {"count": 6, "mean": {"r²SCAN": 3.06, "PBEsol": 3.18, "RPBE": 2.9}, "r²SCAN's_range": [2.47, 3.87], "r²SCAN's_standard_error": 0.24, "methods'_agreement_beyond_0.05_eV": {"on_each_member's_sign": {"agree": 6, "disagree": 0}, "on_each_pair's_order": {"agree": 13, "disagree": 2}}}, "top_over_the_element_eV": {"count": 6, "mean": {"r²SCAN": 5.32, "PBEsol": 5.06, "RPBE": 5.27}, "r²SCAN's_range": [3.63, 6.98], "r²SCAN's_standard_error": 0.58, "methods'_agreement_beyond_0.05_eV": {"on_each_member's_sign": {"agree": 6, "disagree": 0}, "on_each_pair's_order": {"agree": 15, "disagree": 0}}}}, "voids": [{"cell": 1, "took_the_site_of_a_host_atom": "Nb", "solution_energy_eV": {"r²SCAN": 3.42, "PBEsol": 3.04, "RPBE": 3.48}, "barrier_eV": {"r²SCAN": 3.56, "PBEsol": 4.27, "RPBE": 3.33}, "top_over_the_element_eV": {"r²SCAN": 6.98, "PBEsol": 7.31, "RPBE": 6.82}, "end_over_start_eV": {"r²SCAN": 3.16, "PBEsol": 4.0, "RPBE": 3.05}, "log10_of_the_hop's_rate_per_s": {"100 °C": {"r²SCAN": -35.2, "PBEsol": -44.7, "RPBE": -32.1, "spread": 12.6}, "400 °C": {"r²SCAN": -13.5, "PBEsol": -18.8, "RPBE": -11.8, "spread": 7.0}}, "in_r²SCAN": {"start's_distance_from_the_void_Å": 1.9, "at_the_start": {"neighbours": {"N": {"count": 1, "shortest_Å": 2.35, "mean_Å": 2.35}, "Nb": {"count": 7, "shortest_Å": 2.78, "mean_Å": 2.98}}, "charge_e": -0.17, "volume_Å³": 24.4, "moment_μB": 0.0, "atoms_near": "N 0.93 2.10 0.49; Nb 2.47 -1.20 -0.47; Nb -1.54 -1.71 1.62; N -2.64 -1.13 -0.23; Nb 0.81 -0.30 -2.79; Nb -2.10 -0.07 -2.07; Nb -0.54 2.23 1.90; Nb 2.36 1.63 -0.92; N -0.75 -3.01 0.07; N 2.99 0.48 0.77; N -1.02 -1.71 -2.54; N -0.59 1.18 -3.00; N 1.11 0.93 2.99; Nb -3.32 0.67 0.51; N -2.76 1.73 -1.16"}, "host_atoms_displaced_over_1_Å_at_the_start": {"N": 4, "Nb": 1}, "rise_in_the_cell's_pressure_on_insertion_GPa": 4.89, "estimated_change_at_a_relaxed_volume_eV": {"solution_energy": -0.42, "barrier": -0.86}, "at_the_top": {"neighbours": {"Nb": {"count": 7, "shortest_Å": 2.65, "mean_Å": 2.79}}, "charge_e": -0.83, "volume_Å³": 25.9, "moment_μB": 0.0, "atoms_near": "Nb 1.99 -1.53 -0.83; Nb -1.63 1.06 -1.82; Nb 1.90 -0.27 1.92; N -0.79 2.66 -0.60; Nb -0.74 2.16 1.71; Nb -1.89 -1.86 -1.08; Nb -1.58 -1.41 1.96; N -0.08 -0.10 2.91; Nb 1.29 2.60 -0.30; N -1.09 -0.90 -2.79; N -2.94 -1.00 0.44; N -0.82 -2.96 0.63; N 2.96 1.34 1.00"}, "moving_most_across_the_top": "N, 2.9 Å from the guest", "at_the_end": {"neighbours": {"Nb": {"count": 7, "shortest_Å": 2.71, "mean_Å": 2.81}}, "charge_e": -0.87, "volume_Å³": 26.5, "moment_μB": 0.0}, "jump_Å": 2.98, "neighbours_left_behind": 5, "other_atoms_that_moved_over_1_Å": ["N 1.7", "Nb 1.6"], "band": [[0.0, 0.0], [0.1, 0.15], [0.2, 0.22], [0.2, 1.13], [0.2, 0.86], [0.2, 2.09], [0.6, 3.14], [1.7, 3.52], [2.5, 3.52], [2.8, 3.55], [3.0, 3.25]], "other_bands'_tops_eV": ["3.91", "4.01"], "moved_with_spin": false, "rise_in_the_cell's_pressure_from_start_to_top_GPa": 3.69}}, {"cell": 1, "took_the_site_of_a_host_atom": "N", "solution_energy_eV": {"r²SCAN": 3.51, "PBEsol": 3.82, "RPBE": 3.65}, "barrier_eV": {"r²SCAN": 3.29, "PBEsol": 2.94, "RPBE": 3.07}, "top_over_the_element_eV": {"r²SCAN": 6.8, "PBEsol": 6.75, "RPBE": 6.72}, "end_over_start_eV": {"r²SCAN": 2.21, "PBEsol": 1.63, "RPBE": 1.99}, "log10_of_the_hop's_rate_per_s": {"100 °C": {"r²SCAN": -31.6, "PBEsol": -26.8, "RPBE": -28.6, "spread": 4.8}, "400 °C": {"r²SCAN": -11.5, "PBEsol": -8.8, "RPBE": -9.9, "spread": 2.7}}, "in_r²SCAN": {"start's_distance_from_the_void_Å": 1.7, "at_the_start": {"neighbours": {"Nb": {"count": 6, "shortest_Å": 2.74, "mean_Å": 2.85}}, "charge_e": -0.66, "volume_Å³": 26.3, "moment_μB": 0.0, "atoms_near": "Nb -1.78 -1.93 -0.78; Nb 0.21 2.07 1.80; N 2.31 -0.65 1.52; Nb 0.75 -2.04 1.84; Nb 1.84 1.60 -1.47; Nb 0.89 -1.18 -2.47; Nb -2.57 0.98 1.26; N -1.40 2.67 0.61; N -1.28 -1.11 -2.64; N 0.55 0.92 -3.03; N -0.42 -3.19 0.21; N 2.02 2.64 0.38; N -3.37 -0.41 -0.13; N -1.15 1.11 3.05; N 2.56 -2.12 -1.24"}, "host_atoms_displaced_over_1_Å_at_the_start": {"N": 4, "Nb": 3}, "rise_in_the_cell's_pressure_on_insertion_GPa": 6.94, "estimated_change_at_a_relaxed_volume_eV": {"solution_energy": -0.85, "barrier": 0.18}, "at_the_top": {"neighbours": {"N": {"count": 2, "shortest_Å": 2.5, "mean_Å": 2.53}, "Nb": {"count": 6, "shortest_Å": 2.75, "mean_Å": 3.05}}, "charge_e": 0.17, "volume_Å³": 24.1, "moment_μB": 0.0, "atoms_near": "N 2.12 -1.33 0.01; N -2.02 -0.29 -1.53; Nb 1.25 2.38 -0.58; Nb -2.46 -1.33 0.26; N -0.09 1.86 -2.15; N 1.44 0.22 2.44; Nb -0.13 -1.26 2.73; Nb 0.68 -2.98 0.39; Nb -0.21 1.97 2.41; N -1.23 -2.62 1.32; N 1.80 -0.20 -2.70; N 3.06 1.45 0.11; N 1.04 -2.86 -1.68; Nb 3.27 -0.08 -1.33"}, "moving_most_across_the_top": "N, 3.5 Å from the guest", "at_the_end": {"neighbours": {"N": {"count": 3, "shortest_Å": 2.35, "mean_Å": 2.46}, "Nb": {"count": 7, "shortest_Å": 2.9, "mean_Å": 3.15}}, "charge_e": 0.45, "volume_Å³": 23.2, "moment_μB": 0.0}, "jump_Å": 2.32, "neighbours_left_behind": 3, "other_atoms_that_moved_over_1_Å": ["Nb 2.3", "N 2.0", "Nb 1.0"], "band": [[0.0, 0.0], [0.2, 1.87], [0.2, 2.87], [0.2, 2.32], [0.8, 2.61], [1.2, 2.89], [1.2, 3.13], [1.4, 3.37], [1.5, 2.7], [2.2, 2.34], [2.3, 2.25]], "other_bands'_tops_eV": ["3.67 (unfinished)"], "moved_with_spin": false, "rise_in_the_cell's_pressure_from_start_to_top_GPa": -0.78}}, {"cell": 2, "doubts": ["Some of these results are doubtful; see the notes after them."], "solution_energy_eV": {"r²SCAN": 1.42, "PBEsol": 1.16, "RPBE": 1.45}, "barrier_eV": {"r²SCAN": 2.54, "PBEsol": 2.4, "RPBE": 2.48}, "top_over_the_element_eV": {"r²SCAN": 3.96, "PBEsol": 3.55, "RPBE": 3.93}, "end_over_start_eV": {"r²SCAN": 1.58, "PBEsol": 1.36, "RPBE": 1.6}, "log10_of_the_hop's_rate_per_s": {"100 °C": {"r²SCAN": -21.4, "PBEsol": -19.5, "RPBE": -20.6, "spread": 1.9}, "400 °C": {"r²SCAN": -5.8, "PBEsol": -4.8, "RPBE": -5.4, "spread": 1.0}}, "host_settled_by_eV": {"r²SCAN": 0.58}, "in_r²SCAN": {"start's_distance_from_the_void_Å": 1.3, "at_the_start": {"neighbours": {"N": {"count": 1, "shortest_Å": 2.6, "mean_Å": 2.6}, "Nb": {"count": 8, "shortest_Å": 2.73, "mean_Å": 3.04}}, "charge_e": -0.28, "volume_Å³": 24.8, "moment_μB": 0.0, "atoms_near": "N 1.00 1.84 1.55; Nb 0.44 -2.10 -1.68; Nb -0.85 1.78 -2.08; N 1.90 -2.14 -0.24; Nb -0.89 1.62 2.21; Nb 1.23 2.70 -0.42; Nb 2.88 -0.40 -0.87; N -1.58 -2.32 -1.16; Nb -3.02 0.02 0.66; N 1.44 -0.98 2.57; N 1.65 -0.59 -2.64; N -2.79 1.16 -1.20; N -2.13 -0.05 2.47; Nb -2.31 -0.65 -2.28; N -0.81 3.22 -0.48; Nb 2.69 0.61 2.08"}, "host_atoms_displaced_over_1_Å_at_the_start": {"N": 2, "Nb": 1}, "rise_in_the_cell's_pressure_on_insertion_GPa": 3.89, "estimated_change_at_a_relaxed_volume_eV": {"solution_energy": -0.07, "barrier": 0.02}, "at_the_top": {"neighbours": {"N": {"count": 3, "shortest_Å": 2.3, "mean_Å": 2.45}, "Nb": {"count": 6, "shortest_Å": 2.67, "mean_Å": 2.96}}, "charge_e": 0.29, "volume_Å³": 22.7, "moment_μB": 0.0, "atoms_near": "N -1.54 -1.41 0.95; N 2.07 0.03 -1.25; N 1.78 0.93 1.69; Nb 0.46 -0.57 2.57; Nb 0.38 0.09 -2.67; N -1.78 1.69 1.38; N -1.79 -0.06 -2.29; Nb -2.38 1.60 -0.59; Nb 2.83 -0.62 0.67; Nb -2.34 -1.62 -0.93; Nb -3.00 -0.09 1.84; N 1.96 -1.92 2.21"}, "moving_most_across_the_top": "the guest", "at_the_end": {"neighbours": {"N": {"count": 2, "shortest_Å": 2.4, "mean_Å": 2.42}, "Nb": {"count": 8, "shortest_Å": 2.68, "mean_Å": 2.95}}, "charge_e": -0.06, "volume_Å³": 21.6, "moment_μB": 0.0}, "jump_Å": 3.53, "neighbours_left_behind": 8, "other_atoms_that_moved_over_1_Å": [], "band": [[0.0, 0.0], [0.1, 0.15], [0.6, 0.67], [1.2, 1.46], [1.7, 2.11], [2.1, 2.35], [2.6, 2.27], [3.1, 2.11], [3.3, 2.07], [3.4, 1.79], [3.5, 1.37]], "moved_with_spin": false, "rise_in_the_cell's_pressure_from_start_to_top_GPa": -0.23}, "notes_on_the_results": {"doubts": ["The guest was still finding lower places when its search ended, so fewer ways out of the last were tried.", "The host settled by 0.6 eV around this guest, so its cell is no longer quite the one that other guests met."]}}, {"cell": 2, "took_the_site_of_a_host_atom": "Nb", "doubts": ["Some of these results are doubtful; see the notes after them."], "solution_energy_eV": {"r²SCAN": 1.83, "PBEsol": 1.34, "RPBE": 1.85}, "barrier_eV": {"r²SCAN": 3.87, "PBEsol": 4.12, "RPBE": 3.63}, "top_over_the_element_eV": {"r²SCAN": 5.7, "PBEsol": 5.45, "RPBE": 5.48}, "end_over_start_eV": {"r²SCAN": 3.25, "PBEsol": 3.75, "RPBE": 3.03}, "log10_of_the_hop's_rate_per_s": {"100 °C": {"r²SCAN": -39.4, "PBEsol": -42.7, "RPBE": -36.1, "spread": 6.6}, "400 °C": {"r²SCAN": -15.8, "PBEsol": -17.7, "RPBE": -14.0, "spread": 3.7}}, "host_settled_by_eV": {"r²SCAN": 0.86}, "in_r²SCAN": {"start's_distance_from_the_void_Å": 2.1, "at_the_start": {"neighbours": {"N": {"count": 1, "shortest_Å": 2.63, "mean_Å": 2.63}, "Nb": {"count": 8, "shortest_Å": 2.87, "mean_Å": 3.07}}, "charge_e": -0.32, "volume_Å³": 25.5, "moment_μB": 0.0, "atoms_near": "N 1.30 2.28 -0.08; N -2.15 -1.33 -0.79; Nb -1.18 -2.49 0.77; Nb 2.46 0.87 -1.29; N -2.13 0.80 1.91; Nb 0.02 2.50 -1.71; Nb 2.04 1.49 1.71; Nb 2.09 -2.08 -0.81; Nb -3.09 0.22 0.24; N 1.73 -0.80 -2.46; Nb 1.86 -1.36 2.09; N 0.97 -2.88 0.85; N -0.74 -1.68 2.74; Nb -2.27 -0.10 -2.56; N 1.08 0.35 3.26"}, "host_atoms_displaced_over_1_Å_at_the_start": {"Nb": 1}, "rise_in_the_cell's_pressure_on_insertion_GPa": 3.07, "estimated_change_at_a_relaxed_volume_eV": {"solution_energy": 0.01, "barrier": -0.18}, "at_the_top": {"neighbours": {"N": {"count": 2, "shortest_Å": 2.42, "mean_Å": 2.52}, "Nb": {"count": 8, "shortest_Å": 2.73, "mean_Å": 3.05}}, "charge_e": -0.3, "volume_Å³": 25.5, "moment_μB": 0.0, "atoms_near": "N -1.13 -0.75 2.00; N 2.52 0.71 -0.17; Nb 1.47 1.17 -1.98; Nb 1.29 2.29 0.75; Nb -2.29 -1.48 0.44; Nb -0.91 -1.51 -2.25; N -0.85 -2.75 -0.56; N -0.32 2.16 -2.08; Nb 0.27 0.55 3.01; Nb -1.86 1.09 -2.52; Nb -2.30 2.42 0.47; N -3.27 0.49 0.83; N -1.26 2.10 2.41; N 0.04 0.07 -3.46; Nb 3.12 -0.01 1.68; N -2.92 -0.95 -1.86"}, "moving_most_across_the_top": "the guest", "at_the_end": {"neighbours": {"N": {"count": 2, "shortest_Å": 2.46, "mean_Å": 2.55}, "Nb": {"count": 7, "shortest_Å": 2.73, "mean_Å": 2.88}}, "charge_e": -0.21, "volume_Å³": 22.9, "moment_μB": 0.0}, "jump_Å": 2.65, "neighbours_left_behind": 6, "other_atoms_that_moved_over_1_Å": ["N 1.5"], "band": [[0.0, 0.0], [0.0, 0.19], [0.1, 0.37], [0.1, 0.44], [0.5, 0.81], [0.8, 2.18], [1.2, 3.13], [1.9, 3.67], [2.5, 3.26], [2.6, 3.11]], "other_bands'_tops_eV": ["3.68", "4.11"], "proposed_paths_that_gave_no_band": 2, "moved_with_spin": false, "rise_in_the_cell's_pressure_from_start_to_top_GPa": 2.08}, "notes_on_the_results": {"doubts": ["The host settled by 0.9 eV around this guest, so its cell is no longer quite the one that other guests met."]}}, {"cell": 3, "solution_energy_eV": {"r²SCAN": 0.98, "PBEsol": 0.24, "RPBE": 1.23}, "barrier_eV": {"r²SCAN": 2.66, "PBEsol": 2.87, "RPBE": 2.65}, "top_over_the_element_eV": {"r²SCAN": 3.63, "PBEsol": 3.11, "RPBE": 3.88}, "end_over_start_eV": {"r²SCAN": 2.4, "PBEsol": 2.38, "RPBE": 2.25}, "log10_of_the_hop's_rate_per_s": {"100 °C": {"r²SCAN": -23.0, "PBEsol": -25.9, "RPBE": -22.9, "spread": 3.0}, "400 °C": {"r²SCAN": -6.8, "PBEsol": -8.4, "RPBE": -6.7, "spread": 1.7}}, "in_r²SCAN": {"start's_distance_from_the_void_Å": 0.8, "at_the_start": {"neighbours": {"N": {"count": 1, "shortest_Å": 2.49, "mean_Å": 2.49}, "Nb": {"count": 9, "shortest_Å": 2.88, "mean_Å": 3.19}}, "charge_e": -0.23, "volume_Å³": 27.0, "moment_μB": 0.0, "atoms_near": "N 0.54 -2.42 -0.25; N 0.42 2.34 -1.49; Nb 1.67 2.34 0.15; Nb 0.48 0.90 2.80; Nb 2.84 -0.05 1.06; Nb -0.17 -2.47 1.75; Nb -2.16 -0.16 2.31; N -2.34 -1.95 1.17; N -2.38 0.27 -2.24; N -3.12 0.79 0.66; N 0.58 0.09 -3.24; Nb 2.17 1.10 -2.29; Nb -0.86 1.67 -2.80; Nb -3.19 -1.03 -0.59; N -0.38 -1.00 3.28; N -1.91 -2.49 -1.54; N -1.33 1.83 2.70; Nb -1.09 -1.20 -3.13"}, "host_atoms_displaced_over_1_Å_at_the_start": {"N": 10, "Nb": 3}, "rise_in_the_cell's_pressure_on_insertion_GPa": 1.72, "estimated_change_at_a_relaxed_volume_eV": {"solution_energy": -0.06, "barrier": -0.06}, "at_the_top": {"neighbours": {"Nb": {"count": 7, "shortest_Å": 2.66, "mean_Å": 2.98}}, "charge_e": -0.42, "volume_Å³": 27.5, "moment_μB": 0.0, "atoms_near": "Nb -0.63 1.37 2.19; Nb 1.16 2.29 -0.76; N -0.30 -2.11 -1.64; Nb -1.17 -2.43 0.28; N -1.45 -0.77 2.25; Nb 1.23 -0.76 -2.48; N 2.53 -1.46 -0.87; N 2.96 1.30 0.35; Nb 0.39 -1.22 3.04; Nb -3.09 0.02 1.24; Nb 2.26 1.09 2.24; N 2.36 1.26 -2.16; N -0.61 2.36 -2.46; N -2.39 2.09 1.63"}, "moving_most_across_the_top": "the guest", "at_the_end": {"neighbours": {"N": {"count": 1, "shortest_Å": 2.6, "mean_Å": 2.6}, "Nb": {"count": 8, "shortest_Å": 2.72, "mean_Å": 2.99}}, "charge_e": -0.48, "volume_Å³": 25.5, "moment_μB": 0.0}, "jump_Å": 2.5, "neighbours_left_behind": 6, "other_atoms_that_moved_over_1_Å": ["Nb 2.5", "N 2.2"], "band": [[0.0, 0.0], [0.4, 0.41], [0.6, 1.88], [0.3, 1.16], [0.3, 1.08], [0.3, 1.84], [0.3, 1.04], [0.5, 1.7], [1.6, 2.66], [2.4, 2.48], [2.5, 2.44]], "other_bands'_tops_eV": ["2.95", "3.08 (unfinished)"], "proposed_paths_that_gave_no_band": 2, "moved_with_spin": false, "rise_in_the_cell's_pressure_from_start_to_top_GPa": 0.79}}, {"cell": 3, "solution_energy_eV": {"r²SCAN": 2.36, "PBEsol": 1.69, "RPBE": 2.53}, "barrier_eV": {"r²SCAN": 2.47, "PBEsol": 2.5, "RPBE": 2.25}, "top_over_the_element_eV": {"r²SCAN": 4.84, "PBEsol": 4.19, "RPBE": 4.78}, "end_over_start_eV": {"r²SCAN": 2.39, "PBEsol": 2.29, "RPBE": 2.05}, "log10_of_the_hop's_rate_per_s": {"100 °C": {"r²SCAN": -20.5, "PBEsol": -20.9, "RPBE": -17.5, "spread": 3.4}, "400 °C": {"r²SCAN": -5.4, "PBEsol": -5.6, "RPBE": -3.7, "spread": 1.9}}, "in_r²SCAN": {"start's_distance_from_the_void_Å": 1.4, "at_the_start": {"neighbours": {"Nb": {"count": 10, "shortest_Å": 2.75, "mean_Å": 3.11}}, "charge_e": -0.49, "volume_Å³": 25.4, "moment_μB": 0.0, "atoms_near": "Nb 0.17 -0.84 2.61; Nb -0.33 2.76 -0.82; Nb -1.11 -2.61 -0.78; Nb -2.55 0.34 -1.49; N 2.70 1.19 0.43; N 0.98 1.79 -2.18; N -0.70 -2.56 1.50; N -1.01 -1.32 -2.56; Nb 2.60 0.65 -1.50; N 1.70 -0.94 -2.42; Nb -2.50 -1.40 1.30; Nb 2.87 -0.78 1.17; N -3.23 0.30 0.47; N -0.32 3.06 1.17; Nb 0.12 0.31 -3.31; Nb 1.75 2.08 1.98; N -2.31 2.46 -0.64; Nb 1.16 -3.13 0.99"}, "host_atoms_displaced_over_1_Å_at_the_start": {"N": 4, "Nb": 2}, "rise_in_the_cell's_pressure_on_insertion_GPa": 2.05, "estimated_change_at_a_relaxed_volume_eV": {"solution_energy": -0.08, "barrier": -0.13}, "at_the_top": {"neighbours": {"N": {"count": 4, "shortest_Å": 2.33, "mean_Å": 2.47}, "Nb": {"count": 10, "shortest_Å": 2.82, "mean_Å": 3.25}}, "charge_e": 0.66, "volume_Å³": 22.2, "moment_μB": 0.0, "atoms_near": "N 1.04 2.08 -0.19; N -1.47 -1.43 -1.16; N -0.30 -1.70 1.91; N -1.13 1.43 -1.88; N 1.75 0.48 2.04; Nb 1.66 -1.94 1.18; N -1.66 2.36 0.84; Nb -1.16 -2.88 0.21; Nb 0.85 1.77 -2.44; Nb 0.44 2.47 1.94; Nb -1.21 -0.58 -2.89; Nb -2.07 1.06 2.32; Nb 3.18 0.96 0.69; Nb -2.94 1.51 -0.80; Nb -0.74 3.28 -0.70; Nb 0.46 -0.39 3.48"}, "moving_most_across_the_top": "N, 2.3 Å from the guest", "at_the_end": {"neighbours": {"N": {"count": 4, "shortest_Å": 2.43, "mean_Å": 2.48}, "Nb": {"count": 10, "shortest_Å": 2.9, "mean_Å": 3.23}}, "charge_e": 0.66, "volume_Å³": 21.8, "moment_μB": 0.0}, "jump_Å": 2.49, "neighbours_left_behind": 6, "other_atoms_that_moved_over_1_Å": ["N 1.3"], "band": [[0.0, 0.0], [0.1, 0.03], [0.3, 0.18], [0.8, 0.62], [1.4, 1.56], [1.9, 2.02], [2.1, 2.37], [2.2, 2.46], [2.3, 2.42], [2.5, 2.34]], "other_bands'_tops_eV": ["2.51", "4.66 (unfinished)", "5.45 (unfinished)"], "moved_with_spin": false, "rise_in_the_cell's_pressure_from_start_to_top_GPa": 1.31}}], "run_times": ["a search for paths on the learned potential PET-MAD-S 1.6 (113 atoms): 3,427 s on 16 vCPUs (Intel Xeon).", "r²SCAN relaxations and elastic bands in our DFT code, for a guest in a void, 19 runs (113 atoms): 13 to 175 s each on one H100.", "searches for saddles and their ends with a learned potential, and not DFT, 10 runs (113 atoms): 6 to 61 s each on one shared H100.", "a search for paths on the learned potential PET-MAD-S 1.6, 6 runs (113 atoms): 1,264 to 2,920 s each on 4 vCPUs (AMD EPYC, Intel Xeon).", "searches for lower electronic states, and single points in r²SCAN, PBEsol and RPBE, in our DFT code, 8 runs (112 to 113 atoms): 31 to 108 s each on one H100.", "r²SCAN relaxation of an element's crystal in our DFT code (2 atoms): 18 s on 8 vCPUs (AMD EPYC).", "PBEsol relaxation of an element's crystal in our DFT code (2 atoms): 12 s on 8 vCPUs (AMD EPYC).", "RPBE relaxation of an element's crystal in our DFT code (2 atoms): 13 s on 8 vCPUs (AMD EPYC).", "searches for lower electronic states, and single points in r²SCAN, PBEsol and RPBE, in our DFT code, 3 runs (112 atoms): 28 to 33 s each on one H200."]}